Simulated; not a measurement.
{"formula": "Fe5Ni6Rh", "space_group": "Cmmm", "property": "electric field gradients and quadrupole couplings", "method": {"name": "r²SCAN", "program": "our DFT code", "known_error": "In our tests on 74 crystals, none a known magnet or with a U, 83 quadrupole couplings lay typically 10% from the measured ones, but small ones can be far off, and in four salts with nearly degenerate d orbitals Fe's Mössbauer splittings were mostly 1.6 to 3 times too large."}, "notes": ["The gradients are for atoms at rest. Vzz is the tensor's principal value of largest size. A coupling is the size of eQVzz/h, for the isotope's tabulated quadrupole moment Q (Stone, IAEA, INDC(NDS)-0833, 2021). A site's number counts its element's sites in the structure's order.", "The gradients are those of the magnetic state, whose order, uneven filling of the orbitals or slight distortion can give a site a gradient or an asymmetry that the structure's symmetry forbids. Where it makes a site's atoms differ, the largest is given. An NQR line leaves out the hyperfine field of that order, which would split it.", "The remaining notes are on the crystal's structure and ground state.", "r²SCAN puts the magnetic metals Cr, Fe and Co too low in energy beside many of their compounds, so one that has been made can seem unstable, most of all where that element is among its competing phases.", "r²SCAN can give a metal moments that are too large, or that the real one lacks, and can choose the wrong order."], "caution": "Some of these results are doubtful; see the notes after them.", "structure": {"cell": {"a": 3.562, "b": 10.769, "c": 7.149}, "sites": [["Fe", "2a", 0, 0, 0], ["Fe", "4i", 0, 0.3325, 0], ["Fe", "4j", 0, 0.3345, 0.5], ["Ni", "4l", 0, 0.5, 0.2437], ["Ni", "8n", 0, 0.1674, 0.249], ["Rh", "2d", 0, 0, 0.5]], "relaxed_in": "r²SCAN", "starting_structure": "a calculated one from the Alexandria database"}, "values": {"sites": {"Fe1": {"Vzz_1e21_V_per_m2": 2.41, "asymmetry": 0.47}, "Fe2": {"Vzz_1e21_V_per_m2": 3.26, "asymmetry": 0.1}, "Fe3": {"Vzz_1e21_V_per_m2": 2.45, "asymmetry": 0.01}, "Ni1": {"Vzz_1e21_V_per_m2": -1.49, "asymmetry": 0.85, "Vzz_axis": "along c", "isotope": "61Ni", "quadrupole_coupling_size_MHz": 5.84, "highest_NQR_line_MHz": 3.25}, "Ni2": {"Vzz_1e21_V_per_m2": -1.71, "asymmetry": 0.14, "Vzz_axis": "at 38° to its shortest bond (to Fe)", "isotope": "61Ni", "quadrupole_coupling_size_MHz": 6.7, "highest_NQR_line_MHz": 3.36}, "Rh": {"Vzz_1e21_V_per_m2": 2.05, "asymmetry": 0.62}}}, "ground_state": {"method": "r²SCAN", "program": "our DFT code", "energy_above_hull_meV_per_atom": 31, "magnetic_order": "ferromagnetic"}, "notes_on_the_results": {"notes": ["By Löwdin's projections, Ni1's d orbitals hold 8.80 electrons, and dxy + dx²−y² − (dxz + dyz)/2 − dz² is −0.02, with z along the axis of Vzz; Ni2's d orbitals hold 8.80 electrons, and dxy + dx²−y² − (dxz + dyz)/2 − dz² is −0.03, with z along the axis of Vzz. These counts move charge from anions to cations, so they compare only between sites with like neighbours, and to about 0.03 electron. A positive imbalance makes Vzz more positive, but uneven p orbitals, which aren't counted, often outweigh it.", "The gradient at Ni1 and Ni2 is less sure than the known error says. In our repeats of gradients over 0.3 × 10²¹ V/m² that passed our other checks, our DFT code's and VASP's sizes differed by over a quarter at 17 of 48 sites of Ni and 12 of 44 of Ir, against 4% of all others.", "At Fe1, Fe2, Fe3 and Rh, a coarser mesh of k-points may change the gradient by up to a quarter, or by 0.04 × 10²¹ V/m² where it is small.", "Where the asymmetry is near 1, Vzz's sign and axis say little.", "The remaining notes are on the crystal's structure and ground state.", "The ground state leaves out spin–orbit coupling, which is strong on Rh, and can change or remove the moments, and with them the order and any gap."]}, "run_times": {"this_property": ["Our DFT code, r²SCAN single point with electric field gradients, 2 runs (12 atoms, spin-polarised): 73 s (750 k-points) and 1.9 min (1,296 k-points) on 16 vCPUs (AMD EPYC).", "Our DFT code, r²SCAN single point (12 atoms, 750 k-points, spin-polarised): 59 s on 16 vCPUs (AMD EPYC).", "Together these used 66 vCPU-minutes."]}}